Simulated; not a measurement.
{"formula": "Tl3Cd2F7", "space_group": "I4/mmm", "property": "effective masses", "method": {"name": "r²SCAN without spin–orbit coupling or phonons, as the bare bands' conductivity masses, averaged over each edge's carriers at 300 K", "program": "The DFT code and BoltzTraP2 26.3.1", "known_error": "Without spin–orbit coupling, masses in compounds of Tl, Pb, Bi, Po or At can be far off, and in our tests on two lead chalcogenides were about four times the measured ones or more."}, "notes": ["A carrier's mass is the harmonic mean over directions.", "The distance to the next band is the least at one k-point, among the states within 0.1 eV of the edge.", "Spin–orbit coupling on its heavy atoms can change the masses markedly.", "Coordinates of k are in the reciprocal axes of the conventional cell.", "The remaining notes are on the crystal's structure and ground state.", "Without spin–orbit coupling, the gap in r²SCAN of a halide of Tl or Pb is typically about 10% too narrow.", "With spin–orbit coupling a gap in r²SCAN is usually too narrow, so it needn't be nearer the real one than the gap without."], "values": {"electron_mass_mₑ": 0.82, "electron_masses_by_direction_mₑ": {"in the ab plane": 0.59, "along c": 3.9}, "electron_density_of_states_mass_mₑ": 2.7, "effective_density_of_conduction_states_at_300_K_per_cm3": 1.1e+20, "conduction_bottom_at": "zone-boundary point k = (0.5, 0, 0.5)", "distance_to_the_next_conduction_band_eV": 0.16, "hole_mass_mₑ": 2.7, "hole_masses_by_direction_mₑ": {"in the ab plane": 2.0, "along c": 11}, "hole_density_of_states_mass_mₑ": 6.7, "effective_density_of_valence_states_at_300_K_per_cm3": 4.3e+20, "valence_top_at": "zone-boundary point k = (0.5, 0, 0.5)", "distance_to_the_next_valence_band_eV": 0.02}, "structure": {"cell": {"a": 4.41, "c": 22.391}, "sites": [["Tl", "2a", 0, 0, 0], ["Tl", "4e", 0, 0, 0.1866], ["Cd", "4e", 0, 0, 0.401], ["F", "2b", 0, 0, 0.5], ["F", "4e", 0, 0, 0.3023], ["F", "8g", 0, 0.5, 0.0963]], "relaxed_in": "r²SCAN", "starting_structure": "a calculated one, made by putting other elements into a structure from the Materials Project or the Crystallography Open Database and relaxing it with the learned potential PET-OMat"}, "ground_state": {"method": "r²SCAN", "program": "dft", "energy_above_hull_meV_per_atom": 18, "magnetic_order": "none"}, "run_times": {"this_property": ["r²SCAN single point with band energies, 2 runs (12 atoms, 49 k-points): 8 s (bands at 1 k-point) and 19 s (bands at 35 k-points) on 4 vCPUs (Intel Xeon).", "r²SCAN single point with band energies, 5 runs (12 atoms, 49 k-points): from 11 s (bands at 99 k-points) to 25 s (bands at 320 k-points) on 16 vCPUs (Intel Xeon), summing to 93 s.", "BoltzTraP2, band interpolation and Boltzmann transport (12 atoms, 6 bands, 528 irreducible k-points): 15 s on 4 vCPUs (Intel Xeon).", "Together these used 28 vCPU-minutes."]}}